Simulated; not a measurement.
{"formula": "BaNi2As2", "space_group": "C2/c", "property": "relaxed structure and formation energy", "method": {"name": "r²SCAN", "program": "dft", "known_error": "On compounds other than oxides and halides in our tests, it missed measured formation enthalpies by 0.06 eV per atom and volumes by 1.6% on average. Its competing phases and elements may have used any of our builds. Put on one zero, their energies agreed within 0.13 meV per atom in nine of ten, but about one magnetic run in fifty ended in another state."}, "notes": ["A learned potential took the relaxation's first steps, and DFT finished it. No distortion of lower symmetry was looked for, except any that an order of spins or orbitals brings, so the crystal may be unstable against one.", "The hull is built from a list of measured and predicted phases of these elements, in the same method. Most of those were relaxed by a learned potential and then loosely by DFT, which in a few left the potential's cell as it was.", "In our tests the cohesive energies of 22 transition metals missed by 0.4 eV per atom on average, and a compound carries its elements' errors in proportion.", "The states at the Fermi level are averaged over about 0.1 eV.", "The formation energy is relative to bcc Ba, ferromagnetic fcc Ni and black As (not its usual form)."], "values": {"formation_energy_eV_per_atom": -0.733, "energy_above_hull_meV_per_atom": 15, "cohesive_energy_eV_per_atom": 4.15, "band_gap_eV": 0.0, "states_at_fermi_level_per_eV_per_atom": 0.69, "unenhanced_sommerfeld_coefficient_mJ_per_K2_per_mol_of_atoms": 1.63, "density_g_per_cm3": 6.73, "volume_Å3_per_atom": 19.95, "magnetic_order": "none", "dimensions_of_bonding": 3, "is_polar": false, "nearest_neighbours_Å": {"Ni–As": 2.3, "Ba–As": 3.28}, "neighbours": {"Ba": "10 As at 3.28 to 3.81 Å and 8 Ni at 3.41 to 3.64 Å", "Ni": "4 As at 2.30 to 2.37 Å and 2 Ni at 2.75 and 2.79 Å [NiAs₄, with angles of 84 to 130°]", "As": "4 Ni at 2.30 to 2.37 Å and 5 Ba at 3.28 to 3.81 Å"}, "lowest_mixture_of_other_formulas": [{"formula": "BaNi9As5", "space_group": "P6_3/mmc", "share_of_atoms": 0.667, "formation_energy_eV_per_atom": -0.484, "structure_is_from": "the Materials Project"}, {"formula": "BaAs", "space_group": "P-62m", "share_of_atoms": 0.178, "formation_energy_eV_per_atom": -1.3, "structure_is_by_analogy": true}, {"formula": "Ba3As4", "space_group": "Fdd2", "share_of_atoms": 0.156, "formation_energy_eV_per_atom": -1.203, "structure_is_by_analogy": true}], "energy_above_that_mixture_meV_per_atom": 8}, "measured": ["Measured on Ba(NiAs)2 (I4/mmm): band gap 0 eV (metallic, no gap).", "Measured on BaNi2As2 (phase not stated): band gap 0 eV (a metal, no gap)."], "structure": {"cell": {"a": 10.782, "b": 6.541, "c": 7.786, "beta": 133.39}, "sites": [["Ba", "4e", 0, 0.124, 0.25], ["Ni", "8f", 0.107, 0.391, 0.9914], ["As", "8f", 0.1853, 0.3696, 0.7736]], "relaxed_in": "r²SCAN", "before_relaxation": {"source": "a calculated one from the Alexandria database", "space_group": "C2/c", "cell": {"a": 10.862, "b": 6.565, "c": 7.86, "beta": 133.11}, "sites": [["Ba", "4e", 0, 0.1233, 0.25], ["Ni", "8f", 0.1049, 0.3931, 0.9898], ["As", "8f", 0.1871, 0.3684, 0.7759]]}}, "notes_on_the_results": {"notes": ["Through its 10 As, Ba shares faces with 4 Ba and 8 Ni, edges with 10 Ba and 2 Ni, and corners with 4 Ba and 12 Ni. Through its 4 As, Ni shares faces with 4 Ba, edges with 1 Ba and 3 Ni, and corners with 6 Ba and 6 Ni (Ni–As–Ni 124 to 138°).", "The crystal lies 15 meV per atom above another structure of this formula, one from the Materials Project in space group I4/mmm. That structure has a formation energy of −0.748 eV per atom and 20.1 Å³ per atom, and is listed with 5 atoms in its primitive cell. On its own mesh of k-points, that structure's gap is zero in r²SCAN.", "No lower state came from starting with parallel or opposed spins."]}, "run_times": {"relaxation_and_ground_state": ["The learned potential PET-OMat, first guess at the structure, which DFT may not use (10 atoms): 8 s on 4 vCPUs (Intel Xeon).", "r²SCAN single point, 2 runs (10 atoms): 11 s (45 k-points, spin-polarised) and 13 s (180 k-points, light settings) on 4 vCPUs (AMD EPYC).", "r²SCAN single point, 9 runs: from 9 s (10 atoms, 180 k-points, spin-polarised, light settings) to 29 s (20 atoms, 90 k-points, spin-polarised, light settings) on 16 vCPUs, summing to 2.6 min.", "r²SCAN relaxation (10 atoms, 192 k-points, 5 steps): 19 s on 16 vCPUs (Intel Xeon).", "r²SCAN single point with band energies (10 atoms, 245 k-points, bands at 271 k-points): 35 s on 16 vCPUs (Intel Xeon).", "Together these used 58 vCPU-minutes."]}}